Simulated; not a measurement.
{"formula": "SrZnO2", "space_group": "P3_121", "property": "Seebeck coefficient against doping and temperature", "of": {"carriers": "holes"}, "method": {"name": "Boltzmann equation at a constant relaxation time, on HSE06's bands with spin–orbit coupling, as our own script fitted them to its levels and r²SCAN's", "program": "The DFT code and BoltzTraP2 26.3.1", "known_error": "In our only tests with gaps over 1 eV in r²SCAN, on three oxides and TiCoSb, whose gaps reach 2.2 eV, it fell short of all 14 measured coefficients, typically by a third."}, "notes": ["BoltzTraP2 interpolated the bands from 116 k-points that symmetry leaves distinct, and misses further points near the edges by about 1 meV.", "Each mass is that of one parabolic band with as many holes and the same conductivity or Seebeck coefficient.", "The values without an axis are for grains of all orientations side by side.", "While one sign of carrier conducts, the coefficient depends on how the relaxation time changes with energy, and not on its length. The second set of values has scattering in proportion to the density of states, which in doped crystals missed measurements by more, nearly always falling short, and sometimes had the wrong sign.", "Doping only moves the Fermi level in the static crystal's bands, which is crude at 10²¹ per cm³. Phonon drag and polarons are left out, and whether the crystal can be so doped or so heated isn't calculated.", "The remaining notes are on the crystal's structure and ground state.", "The gap in r²SCAN is typically 20 to 30% too narrow, by our tests."], "caution": "Some of these results are doubtful; see the notes after them.", "values": {"net_doping_per_cm3": [1e+18, 1e+19, 1e+20, 1e+21], "seebeck_coefficient_microvolt_per_K": {"300 K": [744, 546, 351, 175], "600 K": [836, 638, 440, 245], "900 K": [875, 677, 479, 281]}, "seebeck_coefficient_with_scattering_by_density_of_states_microvolt_per_K": {"300 K": [647, 449, 257, 97], "600 K": [768, 570, 373, 187], "900 K": [837, 639, 441, 249]}, "seebeck_coefficient_by_axis_microvolt_per_K": {"a": {"300 K": [737, 539, 344, 169], "600 K": [831, 633, 435, 241], "900 K": [872, 674, 476, 278]}, "c": {"300 K": [758, 560, 365, 185], "600 K": [844, 646, 448, 252], "900 K": [881, 682, 484, 286]}}, "conductivity_over_relaxation_time_1e18_per_ohm_m_s": {"300 K": [0.0061, 0.06, 0.6, 5.6], "600 K": [0.0044, 0.044, 0.44, 4.2], "900 K": [0.0034, 0.034, 0.34, 3.3]}, "conductivity_over_relaxation_time_by_axis_1e18_per_ohm_m_s": {"a": {"300 K": [0.0062, 0.061, 0.61, 5.5], "600 K": [0.0043, 0.043, 0.42, 4.0], "900 K": [0.0033, 0.033, 0.33, 3.1]}, "c": {"300 K": [0.0058, 0.058, 0.58, 5.7], "600 K": [0.0047, 0.047, 0.46, 4.5], "900 K": [0.0037, 0.037, 0.37, 3.6]}}, "fermi_level_below_the_valence_band_top_eV": {"300 K": [-0.15, -0.09, -0.03, 0.04], "600 K": [-0.38, -0.26, -0.14, -0.01], "900 K": [-0.62, -0.45, -0.27, -0.08]}, "conductivity_mass_in_electron_masses": {"300 K": [4.7, 4.7, 4.7, 5.0], "600 K": [6.4, 6.4, 6.4, 6.8], "900 K": [8.2, 8.2, 8.2, 8.5]}, "seebeck_mass_in_electron_masses": {"300 K": [7.0, 7.0, 7.1, 7.7], "600 K": [7.1, 7.1, 7.1, 7.0], "900 K": [6.4, 6.4, 6.4, 6.3]}, "highest_power_factor_over_relaxation_time_1e10_W_per_m_K2_s": {"300 K": 17, "600 K": 25, "900 K": 26}, "doping_at_that_power_factor_per_cm3": {"300 K": 1e+21, "600 K": 1e+21, "900 K": 1e+21}, "seebeck_coefficient_at_that_power_factor_microvolt_per_K": {"300 K": 175, "600 K": 245, "900 K": 281}, "gap_of_these_bands_eV": 3.85}, "structure": {"cell": {"a": 5.681, "c": 6.517}, "sites": [["Sr", "3a", 0.3485, 0, "1/3"], ["Zn", "3b", 0.4061, 0, "5/6"], ["O", "6c", 0.0986, 0.6866, 0.9464]], "relaxed_in": "r²SCAN", "starting_structure": "a calculated one from the Alexandria database"}, "ground_state": {"method": "r²SCAN", "program": "dft", "energy_above_hull_meV_per_atom": 27, "magnetic_order": "none"}, "notes_on_the_results": {"notes": ["The bands are r²SCAN's, corrected by a fit to HSE06's own levels at 49 k-points. Near the edges the fit misses a point that is left out of it by about 3 meV, on average.", "The bands have a gap of 3.85 eV, against a gap of 2.73 eV in r²SCAN with spin–orbit coupling.", "Within 0.3 eV of their top, the valence bands have maxima at Γ (one valley, shared by 2 bands), at Γ (one valley, 0.14 eV lower), at A (one valley, 0.21 eV lower), at H (2 valleys, in one spin–orbit branch, 0.22 eV lower) and further off at other points. Valleys with a barrier of under 15 meV between them count as one. Where the coupling parts the spins, a valley that is named for a point may lie beside it.", "The highest power factor is sought among the dopings of 10¹⁷ to 10²¹ per cm³ that give the coefficient the carriers' own sign, and leave the Fermi level within 0.5 eV of the gap. At 300, 600 and 900 K it is still rising at one of those limits.", "The remaining notes are on the crystal's structure and ground state.", "The crystal lies 27 meV per atom above another structure of this formula, a measured one (COD 1540012) in space group Pnma."]}, "run_times": {"this_property": ["r²SCAN+SOC single point with band energies, 5 runs (12 atoms, 4×4×4 k-mesh): from 8 s (bands at 6 k-points) to 21 s (bands at 57 k-points) on 16 vCPUs (AMD EPYC), summing to 74 s.", "Gaussian-process model of a hybrid's correction to the bands, 3 runs: 1 to 2 s each on 4 vCPUs (Intel Xeon), summing to 4 s.", "HSE06+SOC single point with band energies, 2 runs (12 atoms, 18 k-points, light settings): 2.7 min (bands at 19 k-points) and 3.3 min (bands at 24 k-points) on 16 vCPUs (AMD EPYC).", "BoltzTraP2, band interpolation and Boltzmann transport (12 atoms, 20 bands, 116 irreducible k-points): 8 s on 4 vCPUs (Intel Xeon).", "BoltzTraP2, band interpolation and search for valleys (12 atoms, 20 bands, 116 irreducible k-points): 3 s on 4 vCPUs (Intel Xeon).", "Together these used 2.0 vCPU-hours."]}}